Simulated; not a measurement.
{"material": "Lu₃Si₅ on N-terminated diamond(111)", "family": "contacts to diamond", "design": {"semiconductor": "diamond", "face": "(111)", "contact": "Lu3Si5", "termination": "N"}, "name": "Lu₃Si₅ on N-terminated diamond(111)", "semiconductor": "diamond", "semiconductor_face": "(111)", "contact": "Lu3Si5", "contact_structure": "AlB₂ type with ordered vacancies", "contact_space_group": "P-62m", "spin": "none, so any magnetic order is left out", "terminating_element": "N", "segregated_element": null, "method": "Periodic cells of alternating semiconductor and contact, each with two interfaces and its own orientation of the contact, which takes the strain. The learned potential PET-MAD chose each cell's endings and arrangement. Our DFT code then relaxed all but the semiconductor's middle in r²SCAN (PAW, 480 eV). A barrier joins r²SCAN's Fermi level to the bulk's HSE06 band edges through the electrostatic potential in that middle, with spin–orbit coupling in the valence edge. It and the interface energy are means of the cell's two interfaces. The interface energy is against the bulk semiconductor and the strained contact, whose strain energy is the learned potential's, at the chemical potentials given, which are in the middle of any range that is left free, and against the pure element for any added atoms. That with no reservoir has each cell at the potentials that favour it least, of those that the two crystals allow. A relaxation has settled once its forces are under 0.12 eV/Å and the next step promises under 0.03 eV, or once they are under 0.35 eV/Å and two steps have gained under 0.03 eV.", "check_against_measurements": {"summary": "This method failed its comparison with measurements on such contacts. Against published hole barriers of 38 contacts on bare or terminated diamond, it was 0.62 eV off (root mean square), and 0.31 eV too high on average. The difference between two contacts or terminations was 0.66 eV off, which ties with the 0.67 eV of predicting none. Compounds and interface energies are unchecked. That comparison came before terminated faces were made to keep their order, and a rerun of most of those cases was no better. The calculated gap is 5.30 eV, against a measured 5.47 (as quoted by Baumann and Nemanich, Journal of Applied Physics 83, 2072, 1998). So these values are this method's, and aren't known to be a real contact's.", "properties": {}}, "known_limit": "Where our DFT code holds a lanthanide's 4f shell in the core, it uses pslibrary's PAW files with an added f projector. That projector was set by agreement with VASP, so a repeat in VASP isn't wholly independent.", "notes": ["the 4f electrons of Lu are held in the core, as for a trivalent atom", "every interface is clean and at 0 K; the search lets the outer 3 to 4 Å of each crystal mix, which for a reactive metal can take up most or all of the contact, as that may be only 11 Å thick", "the search is short and can miss the lowest arrangement, and the barriers have no image lowering or band bending", "the k-mesh is shifted to leave out the zone's centre, so states at a band's very edge aren't sampled; a negative barrier means that the Fermi level lies in the band, and its size is rough", "VASP supplied the band edges' small steps from the k-mesh to the true extrema, and the spin–orbit shift", "each face has one terminating atom for each of its outer atoms, and the search favoured arrangements that keep that layer on it under the contact"], "caution": "Some of these results are doubtful; see the notes after them.", "electron_barrier_eV": 1.53, "hole_barrier_eV": 3.76, "hse06_band_gap_eV": 5.3, "interface_energy_J_per_m2": 3.24, "interface_energy_with_no_reservoir_J_per_m2": 3.7, "values_are": "means over the cells", "cells_without_a_result": 0, "barrier_standard_error_eV": 0.53, "barrier_standard_error_is": "from these cells' scatter", "chemical_potentials_against_the_elements_eV": {"C": 0.0, "Lu": -0.87, "Si": -0.52}, "cells": [{"contact_face": "(0001)", "contact_strains_percent": [3.3, 3.3], "area_angstrom2": 38.4, "formula": "C140Lu12N14Si15", "electron_barrier_eV": 2.06, "hole_barrier_eV": 3.23, "interface_energy_J_per_m2": 2.61, "k_mesh": [6, 6, 1], "largest_force_eV_per_angstrom": 0.349, "relaxation_settled": true, "thickest_mixed_layer_angstrom": 0.0, "contact_atoms": 27, "contact_atoms_over_3.6_angstrom_from_the_semiconductors": 21, "structure_from_the_learned_potential": {"lattice_angstrom": [[-1.259, 6.541, 0.0], [-5.035, -4.361, 0.0], [-1.331, -1.58, 36.819]], "species": ["Si", "Si", "Si", "Si", "Si", "Lu", "Lu", "Lu", "N", "N", "N", "N", "N", "N", "N", "C", "C", "C", "C", "C", "C", "C", "C", "C", "C", "C", "C", "C", "C", "C", "C", "C", "C", "C", "C", "C", "C", "C", "C", "C", "C", "C", "C", "C", "C", "C", "C", "C", "C", "C", "C", "C", "C", "C", "C", "C", "C", "C", "C", "C", "C", "C", "C", "C", "C", "C", "C", "C", "C", "C", "C", "C", "C", "C", "C", "C", "C", "C", "C", "C", "C", "C", "C", "C", "C", "C", "C", "C", "C", "C", "C", "C", "C", "C", "C", "C", "C", "C", "C", "C", "C", "C", "C", "C", "C", "C", "C", "C", "C", "C", "C", "C", "C", "C", "C", "C", "C", "C", "C", "C", "C", "C", "C", "C", "C", "C", "C", "C", "C", "C", "C", "C", "C", "C", "C", "C", "C", "C", "C", "C", "C", "C", "C", "C", "C", "C", "C", "C", "C", "C", "C", "C", "C", "C", "C", "N", "N", "N", "N", "N", "N", "N", "Lu", "Lu", "Lu", "Si", "Si", "Si", "Si", "Si", "Lu", "Lu", "Lu", "Si", "Si", "Si", "Si", "Si", "Lu", "Lu", "Lu"], "cartesian_positions_angstrom": [[-3.287, 1.811, -15.578], [-2.07, 5.454, -15.557], [-4.205, -3.604, -15.521], [-3.241, -0.664, -15.476], [-1.242, 3.172, -15.445], [-1.358, 0.918, -13.588], [-3.541, 3.884, -13.564], [-5.018, 0.808, -13.496], [-2.808, 0.552, -12.047], [-2.288, 4.828, -12.043], [-1.486, 6.105, -12.038], [-3.592, 1.87, -12.029], [-4.997, -0.688, -11.869], [-0.7, 2.408, -11.866], [-4.213, -1.925, -11.858], [-2.566, 0.115, -10.604], [-1.276, 6.462, -10.609], [-3.748, 2.149, -10.598], [-2.482, 4.441, -10.602], [-3.814, -2.157, -10.468], [-1.16, 2.204, -10.464], [-5.023, -0.101, -10.431], [-5.031, 2.884, -10.137], [-2.492, 2.934, -10.108], [-2.518, -1.402, -10.108], [-1.247, 0.723, -10.064], [-1.244, 5.063, -9.989], [-3.785, 0.728, -9.987], [-5.011, -1.47, -9.817], [-2.52, -1.436, -8.511], [-5.036, 2.894, -8.514], [-2.505, 2.923, -8.511], [-1.259, 0.724, -8.492], [-1.25, 5.078, -8.464], [-3.778, 0.723, -8.463], [-5.031, -1.464, -8.371], [-3.772, 3.638, -8.012], [-2.516, 1.463, -7.98], [-1.259, -0.73, -7.98], [-5.031, 1.451, -7.964], [-5.033, -2.927, -7.944], [-1.262, 3.636, -7.929], [-3.764, -0.725, -7.933], [-3.788, 3.63, -6.441], [-2.518, 1.455, -6.427], [-1.264, -0.728, -6.425], [-5.041, 1.452, -6.422], [-5.029, -2.93, -6.413], [-3.769, -0.729, -6.406], [-1.272, 3.632, -6.401], [-3.781, 2.178, -5.923], [-3.778, -2.188, -5.908], [-2.533, 4.358, -5.912], [-1.258, 2.168, -5.909], [-1.261, 6.534, -5.905], [-5.035, -0.0, -5.906], [-2.518, 0.001, -5.906], [-1.26, 2.18, -4.37], [-3.774, -2.183, -4.372], [-3.777, 2.178, -4.38], [-2.524, 4.359, -4.371], [-6.297, 2.172, -4.369], [-2.522, -0.002, -4.37], [-5.038, -0.003, -4.37], [-5.034, -1.458, -3.854], [-1.262, 5.082, -3.851], [-3.78, 0.727, -3.856], [-5.034, 2.904, -3.857], [-1.264, 0.724, -3.856], [-2.522, 2.905, -3.857], [-2.519, -1.456, -3.852], [-5.036, -1.454, -2.313], [-1.259, 5.088, -2.313], [-3.777, 0.727, -2.313], [-5.036, 2.907, -2.313], [-1.259, 0.727, -2.313], [-2.518, 2.907, -2.313], [-2.518, -1.454, -2.313], [-3.777, -0.727, -1.799], [-5.036, 1.454, -1.799], [-2.518, 1.454, -1.799], [-3.777, 3.634, -1.799], [-5.036, -2.907, -1.799], [-1.259, 3.634, -1.799], [-1.259, -0.727, -1.799], [-3.777, -0.727, -0.257], [-5.036, 1.454, -0.257], [-2.518, 1.454, -0.257], [-3.777, 3.634, -0.257], [-5.036, -2.907, -0.257], [-1.259, 3.634, -0.257], [-1.259, -0.727, -0.257], [-2.518, 0.0, 0.257], [-3.777, 2.18, 0.257], [-1.259, 2.18, 0.257], [-2.518, 4.361, 0.257], [-3.777, -2.18, 0.257], [-5.036, 0.0, 0.257], [-1.259, 6.541, 0.257], [-2.518, 0.0, 1.799], [-3.777, 2.18, 1.799], [-1.259, 2.18, 1.799], [-2.518, 4.361, 1.799], [-3.777, -2.18, 1.799], [-5.036, 0.0, 1.799], [-1.259, 6.541, 1.799], [-1.259, 0.727, 2.313], [-2.518, 2.907, 2.313], [-5.036, -1.454, 2.313], [-1.259, 5.088, 2.313], [-2.518, -1.454, 2.313], [-3.777, 0.727, 2.313], [-5.036, 2.907, 2.313], [-1.266, 0.717, 3.853], [-2.512, 2.901, 3.856], [-5.036, -1.456, 3.858], [-1.257, 5.086, 3.86], [-2.516, -1.457, 3.854], [-3.777, 0.726, 3.85], [-5.033, 2.898, 3.854], [-3.764, 3.629, 4.355], [-5.048, -2.919, 4.356], [-3.777, -0.715, 4.361], [-5.034, 1.441, 4.365], [-2.517, 1.448, 4.364], [-1.258, -0.739, 4.372], [-1.256, 3.635, 4.381], [-3.763, 3.633, 5.873], [-5.045, -2.918, 5.876], [-3.782, -0.706, 5.89], [-5.03, 1.455, 5.903], [-2.515, 1.449, 5.914], [-1.256, -0.739, 5.925], [-1.256, 3.618, 5.955], [-3.778, -2.175, 6.305], [-3.778, 2.191, 6.411], [-6.284, 2.177, 6.411], [-2.515, -0.002, 6.431], [-1.255, 2.149, 6.45], [-2.518, 4.341, 6.458], [-5.036, 0.017, 6.451], [-3.793, -2.171, 7.748], [-3.781, 2.201, 7.941], [-6.288, 2.171, 7.941], [-2.522, -0.003, 8.004], [-1.254, 2.122, 8.049], [-2.526, 4.343, 8.063], [-5.025, 0.012, 8.08], [-5.049, 2.999, 8.36], [-4.99, -1.489, 8.403], [-2.612, -1.486, 8.396], [-2.542, 2.832, 8.543], [-3.748, 0.8, 8.558], [-1.206, 0.612, 8.554], [-1.268, 5.118, 8.552], [-3.817, -2.962, 9.789], [-4.591, -1.717, 9.795], [-3.081, -1.701, 9.792], [-2.746, 2.444, 9.981], [-3.521, 1.147, 9.988], [-1.426, 5.405, 9.988], [-0.973, 0.187, 10.012], [-4.986, 2.105, 11.436], [-1.398, 3.33, 11.48], [-2.423, -0.314, 11.517], [-3.468, 3.91, 13.376], [-4.635, -2.304, 13.4], [-4.617, 0.15, 13.45], [-2.661, 1.649, 13.5], [-1.738, 5.606, 13.528], [-1.305, 3.261, 15.428], [-4.953, 2.397, 15.421], [-2.613, -0.544, 15.429], [-4.637, 0.252, 17.37], [-1.765, 5.696, 17.387], [-3.373, 3.884, 17.367], [-4.484, -2.161, 17.377], [-2.612, 1.58, 17.39], [-1.299, 3.247, 19.336], [-4.957, 2.399, 19.325], [-2.607, -0.537, 19.333]]}, "structure_relaxed_in_r2scan": {"lattice_angstrom": [[-1.259, 6.541, 0.0], [-5.035, -4.361, 0.0], [-1.424, -1.502, 36.932]], "species": ["Si", "Si", "Si", "Si", "Si", "Lu", "Lu", "Lu", "N", "N", "N", "N", "N", "N", "N", "C", "C", "C", "C", "C", "C", "C", "C", "C", "C", "C", "C", "C", "C", "C", "C", "C", "C", "C", "C", "C", "C", "C", "C", "C", "C", "C", "C", "C", "C", "C", "C", "C", "C", "C", "C", "C", "C", "C", "C", "C", "C", "C", "C", "C", "C", "C", "C", "C", "C", "C", "C", "C", "C", "C", "C", "C", "C", "C", "C", "C", "C", "C", "C", "C", "C", "C", "C", "C", "C", "C", "C", "C", "C", "C", "C", "C", "C", "C", "C", "C", "C", "C", "C", "C", "C", "C", "C", "C", "C", "C", "C", "C", "C", "C", "C", "C", "C", "C", "C", "C", "C", "C", "C", "C", "C", "C", "C", "C", "C", "C", "C", "C", "C", "C", "C", "C", "C", "C", "C", "C", "C", "C", "C", "C", "C", "C", "C", "C", "C", "C", "C", "C", "C", "C", "C", "C", "C", "C", "C", "N", "N", "N", "N", "N", "N", "N", "Lu", "Lu", "Lu", "Si", "Si", "Si", "Si", "Si", "Lu", "Lu", "Lu", "Si", "Si", "Si", "Si", "Si", "Lu", "Lu", "Lu"], "cartesian_positions_angstrom": [[-3.25, 1.782, -15.61], [-2.009, 5.403, -15.574], [-4.14, -3.61, -15.57], [-3.159, -0.694, -15.537], [-1.229, 3.134, -15.52], [-1.319, 0.861, -13.626], [-3.452, 3.854, -13.628], [-4.95, 0.826, -13.51], [-2.787, 0.564, -12.048], [-2.303, 4.804, -12.028], [-1.456, 6.085, -12.039], [-3.579, 1.898, -12.026], [-5.004, -0.688, -11.877], [-0.714, 2.41, -11.888], [-4.219, -1.92, -11.888], [-2.568, 0.112, -10.626], [-1.277, 6.457, -10.621], [-3.752, 2.151, -10.606], [-2.494, 4.435, -10.616], [-3.823, -2.159, -10.49], [-1.167, 2.198, -10.48], [-5.029, -0.106, -10.443], [-5.036, 2.883, -10.142], [-2.494, 2.931, -10.103], [-2.528, -1.406, -10.109], [-1.252, 0.722, -10.067], [-1.254, 5.057, -9.99], [-3.788, 0.723, -9.994], [-5.019, -1.478, -9.828], [-2.519, -1.435, -8.514], [-5.034, 2.889, -8.524], [-2.499, 2.92, -8.513], [-1.25, 0.723, -8.499], [-1.248, 5.077, -8.463], [-3.778, 0.724, -8.466], [-5.025, -1.464, -8.379], [-3.772, 3.634, -8.018], [-2.51, 1.457, -7.986], [-1.256, -0.727, -7.983], [-5.028, 1.453, -7.966], [-5.024, -2.927, -7.953], [-1.255, 3.632, -7.935], [-3.761, -0.725, -7.936], [-3.773, 3.633, -6.447], [-2.51, 1.457, -6.431], [-1.259, -0.732, -6.431], [-5.033, 1.45, -6.424], [-5.027, -2.924, -6.416], [-3.763, -0.729, -6.413], [-1.262, 3.631, -6.413], [-3.773, 2.181, -5.92], [-3.766, -2.187, -5.909], [-2.516, 4.356, -5.91], [-1.253, 2.176, -5.903], [-1.256, 6.531, -5.902], [-5.029, -0.006, -5.908], [-2.511, -0.0, -5.909], [-1.26, 2.176, -4.362], [-3.774, -2.185, -4.367], [-3.779, 2.181, -4.373], [-2.523, 4.359, -4.368], [-6.295, 2.174, -4.362], [-2.518, -0.001, -4.369], [-5.036, -0.002, -4.37], [-5.033, -1.456, -3.856], [-1.259, 5.081, -3.853], [-3.777, 0.726, -3.856], [-5.036, 2.905, -3.853], [-1.26, 0.722, -3.852], [-2.521, 2.905, -3.855], [-2.517, -1.456, -3.853], [-5.036, -1.454, -2.313], [-1.259, 5.088, -2.313], [-3.777, 0.727, -2.313], [-5.036, 2.907, -2.313], [-1.259, 0.727, -2.313], [-2.518, 2.907, -2.313], [-2.518, -1.454, -2.313], [-3.777, -0.727, -1.799], [-5.036, 1.454, -1.799], [-2.518, 1.454, -1.799], [-3.777, 3.634, -1.799], [-5.036, -2.907, -1.799], [-1.259, 3.634, -1.799], [-1.259, -0.727, -1.799], [-3.777, -0.727, -0.257], [-5.036, 1.454, -0.257], [-2.518, 1.454, -0.257], [-3.777, 3.634, -0.257], [-5.036, -2.907, -0.257], [-1.259, 3.634, -0.257], [-1.259, -0.727, -0.257], [-2.518, 0.0, 0.257], [-3.777, 2.18, 0.257], [-1.259, 2.18, 0.257], [-2.518, 4.361, 0.257], [-3.777, -2.18, 0.257], [-5.036, 0.0, 0.257], [-1.259, 6.541, 0.257], [-2.518, 0.0, 1.799], [-3.777, 2.18, 1.799], [-1.259, 2.18, 1.799], [-2.518, 4.361, 1.799], [-3.777, -2.18, 1.799], [-5.036, 0.0, 1.799], [-1.259, 6.541, 1.799], [-1.259, 0.727, 2.313], [-2.518, 2.907, 2.313], [-5.036, -1.454, 2.313], [-1.259, 5.088, 2.313], [-2.518, -1.454, 2.313], [-3.777, 0.727, 2.313], [-5.036, 2.907, 2.313], [-1.267, 0.724, 3.853], [-2.521, 2.91, 3.858], [-5.045, -1.452, 3.859], [-1.267, 5.089, 3.864], [-2.523, -1.448, 3.849], [-3.784, 0.732, 3.85], [-5.042, 2.907, 3.85], [-3.778, 3.639, 4.358], [-5.049, -2.913, 4.359], [-3.784, -0.711, 4.365], [-5.041, 1.454, 4.372], [-2.522, 1.453, 4.375], [-1.27, -0.731, 4.381], [-1.263, 3.636, 4.391], [-3.773, 3.632, 5.882], [-5.05, -2.917, 5.883], [-3.783, -0.709, 5.903], [-5.038, 1.456, 5.916], [-2.521, 1.453, 5.928], [-1.265, -0.734, 5.933], [-1.257, 3.623, 5.964], [-3.784, -2.175, 6.322], [-3.783, 2.191, 6.417], [-6.295, 2.175, 6.417], [-2.52, 0.004, 6.446], [-1.259, 2.152, 6.464], [-2.525, 4.346, 6.46], [-5.036, 0.019, 6.47], [-3.787, -2.155, 7.767], [-3.772, 2.212, 7.943], [-6.279, 2.182, 7.948], [-2.517, 0.005, 8.018], [-1.242, 2.138, 8.056], [-2.531, 4.338, 8.053], [-5.021, 0.028, 8.089], [-5.039, 3.013, 8.387], [-4.98, -1.473, 8.438], [-2.601, -1.475, 8.424], [-2.532, 2.839, 8.568], [-3.744, 0.814, 8.58], [-1.203, 0.621, 8.584], [-1.27, 5.119, 8.568], [-3.803, -2.952, 9.809], [-4.59, -1.715, 9.83], [-3.047, -1.704, 9.825], [-2.706, 2.457, 9.976], [-3.55, 1.171, 9.999], [-1.435, 5.389, 9.992], [-1.0, 0.168, 10.022], [-5.052, 2.107, 11.47], [-1.466, 3.367, 11.55], [-2.479, -0.278, 11.568], [-3.53, 3.958, 13.424], [-4.673, -2.289, 13.488], [-4.679, 0.178, 13.484], [-2.785, 1.704, 13.53], [-1.777, 5.67, 13.589], [-1.379, 3.31, 15.483], [-4.939, 2.404, 15.472], [-2.688, -0.523, 15.481], [-4.692, 0.267, 17.422], [-1.797, 5.729, 17.441], [-3.414, 3.937, 17.424], [-4.509, -2.129, 17.431], [-2.713, 1.625, 17.441], [-1.355, 3.308, 19.382], [-4.942, 2.416, 19.394], [-2.684, -0.528, 19.391]]}}, {"contact_face": "(10-10)", "contact_strains_percent": [1.5, -7.0], "area_angstrom2": 49.4, "formula": "C180Lu14N18Si19", "electron_barrier_eV": 1.0, "hole_barrier_eV": 4.3, "interface_energy_J_per_m2": 3.87, "rough_electron_barriers_at_the_semiconductors_upper_and_lower_faces_from_the_field_in_its_middle_eV": [1.45, 0.55], "k_mesh": [4, 4, 1], "largest_force_eV_per_angstrom": 1.104, "relaxation_settled": false, "thickest_mixed_layer_angstrom": 0.0, "contact_atoms": 33, "contact_atoms_over_3.6_angstrom_from_the_semiconductors": 31, "structure_from_the_learned_potential": {"lattice_angstrom": [[7.553, 0.0, 0.0], [-3.777, 6.541, 0.0], [-1.995, 0.987, 37.151]], "species": ["Lu", "Lu", "Si", "Si", "Si", "Si", "Si", "Lu", "Lu", "N", "N", "N", "N", "N", "N", "N", "N", "N", "C", "C", "C", "C", "C", "C", "C", "C", "C", "C", "C", "C", "C", "C", "C", "C", "C", "C", "C", "C", "C", "C", "C", "C", "C", "C", "C", "C", "C", "C", "C", "C", "C", "C", "C", "C", "C", "C", "C", "C", "C", "C", "C", "C", "C", "C", "C", "C", "C", "C", "C", "C", "C", "C", "C", "C", "C", "C", "C", "C", "C", "C", "C", "C", "C", "C", "C", "C", "C", "C", "C", "C", "C", "C", "C", "C", "C", "C", "C", "C", "C", "C", "C", "C", "C", "C", "C", "C", "C", "C", "C", "C", "C", "C", "C", "C", "C", "C", "C", "C", "C", "C", "C", "C", "C", "C", "C", "C", "C", "C", "C", "C", "C", "C", "C", "C", "C", "C", "C", "C", "C", "C", "C", "C", "C", "C", "C", "C", "C", "C", "C", "C", "C", "C", "C", "C", "C", "C", "C", "C", "C", "C", "C", "C", "C", "C", "C", "C", "C", "C", "C", "C", "C", "C", "C", "C", "C", "C", "C", "C", "C", "C", "C", "C", "C", "C", "C", "C", "C", "C", "C", "C", "C", "C", "C", "C", "C", "C", "C", "C", "N", "N", "N", "N", "N", "N", "N", "N", "N", "Lu", "Lu", "Si", "Si", "Si", "Si", "Lu", "Lu", "Lu", "Lu", "Si", "Si", "Si", "Si", "Si", "Si", "Lu", "Lu", "Si", "Si", "Si", "Si", "Lu", "Lu"], "cartesian_positions_angstrom": [[1.384, 5.879, -14.967], [3.248, 2.65, -14.968], [4.18, 5.339, -14.99], [5.964, 2.01, -14.733], [0.451, 3.189, -14.595], [-1.376, 6.496, -14.614], [3.074, 4.704, -13.068], [0.273, 0.832, -12.948], [-1.677, 4.214, -12.949], [-0.024, 4.355, -10.54], [1.248, 2.166, -10.538], [-0.008, 0.011, -10.527], [6.292, 2.179, -10.534], [-1.279, 6.533, -10.516], [-2.516, 4.356, -10.525], [3.777, 2.171, -10.519], [1.256, 6.533, -10.52], [2.512, 4.356, -10.51], [1.25, 5.09, -10.008], [3.762, 5.087, -10.01], [2.526, 2.899, -10.012], [3.776, 0.719, -10.008], [-0.006, 2.906, -9.99], [6.272, 0.724, -9.994], [5.021, 2.896, -9.992], [1.252, 0.727, -9.971], [-1.262, 5.089, -9.974], [1.248, 5.083, -8.474], [2.507, 2.896, -8.478], [3.766, 0.718, -8.472], [3.772, 5.09, -8.476], [6.28, 0.723, -8.472], [-0.009, 2.902, -8.469], [5.029, 2.902, -8.468], [1.248, 0.728, -8.455], [-1.267, 5.078, -8.462], [2.509, 5.814, -7.963], [3.765, 3.631, -7.967], [5.024, 1.447, -7.959], [-0.017, 1.449, -7.952], [2.512, 1.448, -7.957], [-2.522, 5.812, -7.947], [1.251, 3.628, -7.967], [-1.266, 3.629, -7.955], [-0.011, 5.807, -7.96], [2.509, 5.814, -6.422], [2.513, 1.457, -6.419], [3.766, 3.635, -6.421], [5.028, 1.454, -6.415], [1.254, 3.635, -6.422], [-1.265, 3.634, -6.417], [-0.007, 1.459, -6.411], [-2.525, 5.815, -6.41], [-0.005, 5.821, -6.418], [3.769, 2.182, -5.902], [7.544, 0.0, -5.907], [5.027, 4.358, -5.905], [2.51, 4.364, -5.904], [5.031, 0.0, -5.904], [6.286, 2.184, -5.902], [2.51, 0.004, -5.905], [1.255, 2.182, -5.904], [-0.006, 4.362, -5.909], [2.516, 4.36, -4.366], [3.776, 2.178, -4.362], [-2.52, 4.359, -4.367], [5.034, -0.003, -4.366], [-1.258, 2.18, -4.364], [3.776, 6.541, -4.367], [2.516, -0.002, -4.368], [1.261, 2.18, -4.366], [0.001, 4.362, -4.367], [5.034, 2.908, -3.853], [3.775, 5.085, -3.857], [6.293, 0.726, -3.853], [0.001, 2.907, -3.852], [-1.261, 5.086, -3.852], [1.257, 0.725, -3.854], [2.517, 2.91, -3.852], [1.258, 5.085, -3.85], [3.775, 0.721, -3.849], [5.036, 2.907, -2.313], [3.777, 5.088, -2.313], [6.294, 0.727, -2.313], [0.0, 2.907, -2.313], [-1.259, 5.088, -2.313], [1.259, 0.727, -2.313], [2.518, 2.907, -2.313], [1.259, 5.088, -2.313], [3.777, 0.727, -2.313], [-1.259, 3.634, -1.799], [-2.518, 5.814, -1.799], [0.0, 1.454, -1.799], [1.259, 3.634, -1.799], [0.0, 5.814, -1.799], [2.518, 1.454, -1.799], [3.777, 3.634, -1.799], [2.518, 5.814, -1.799], [5.036, 1.454, -1.799], [-1.259, 3.634, -0.257], [-2.518, 5.814, -0.257], [0.0, 1.454, -0.257], [1.259, 3.634, -0.257], [0.0, 5.814, -0.257], [2.518, 1.454, -0.257], [3.777, 3.634, -0.257], [2.518, 5.814, -0.257], [5.036, 1.454, -0.257], [0.0, 4.361, 0.257], [-1.259, 6.541, 0.257], [1.259, 2.18, 0.257], [2.518, 4.361, 0.257], [1.259, 6.541, 0.257], [3.777, 2.18, 0.257], [5.036, 4.361, 0.257], [0.0, 0.0, 0.257], [-1.259, 2.18, 0.257], [0.0, 4.361, 1.799], [-1.259, 6.541, 1.799], [1.259, 2.18, 1.799], [2.518, 4.361, 1.799], [1.259, 6.541, 1.799], [3.777, 2.18, 1.799], [5.036, 4.361, 1.799], [0.0, 0.0, 1.799], [-1.259, 2.18, 1.799], [1.259, 5.088, 2.313], [3.777, 0.727, 2.313], [2.518, 2.907, 2.313], [3.777, 5.088, 2.313], [6.294, 0.727, 2.313], [5.036, 2.907, 2.313], [-1.259, 5.088, 2.313], [1.259, 0.727, 2.313], [0.0, 2.907, 2.313], [1.261, 5.089, 3.85], [3.774, 0.729, 3.854], [2.519, 2.903, 3.854], [3.78, 5.09, 3.85], [6.297, 0.729, 3.853], [5.04, 2.907, 3.852], [-1.262, 5.089, 3.851], [1.257, 0.729, 3.857], [-0.002, 2.905, 3.852], [3.778, 3.635, 4.36], [-1.257, 3.637, 4.371], [2.52, 5.816, 4.364], [-2.517, 5.817, 4.367], [5.035, 1.452, 4.368], [-0.002, 5.815, 4.362], [-0.001, 1.454, 4.371], [1.259, 3.634, 4.363], [2.517, 1.451, 4.365], [3.782, 3.634, 5.899], [2.521, 5.816, 5.901], [-1.256, 3.636, 5.91], [-2.514, 5.82, 5.905], [5.034, 1.453, 5.91], [0.009, 1.458, 5.909], [0.004, 5.816, 5.903], [2.515, 1.453, 5.903], [1.264, 3.64, 5.904], [3.77, 2.183, 6.41], [0.002, 0.003, 6.412], [-2.515, 4.365, 6.41], [-1.256, 2.18, 6.415], [1.266, 2.187, 6.42], [2.524, 4.363, 6.412], [-1.254, 6.543, 6.416], [1.262, 6.538, 6.414], [0.003, 4.364, 6.417], [3.777, 2.186, 7.953], [-2.509, 4.36, 7.95], [6.294, 2.183, 7.957], [-3.772, 6.55, 7.953], [2.522, 4.36, 7.951], [1.266, 2.176, 7.965], [5.033, 0.001, 7.957], [2.523, 0.0, 7.964], [0.002, 4.361, 7.961], [3.784, 5.092, 8.442], [0.001, 2.905, 8.464], [2.524, 2.91, 8.471], [5.036, 2.911, 8.463], [6.292, 0.724, 8.46], [1.268, 5.091, 8.469], [3.78, 0.736, 8.471], [1.264, 0.723, 8.483], [-1.257, 5.086, 8.476], [3.777, 5.091, 9.948], [5.039, 2.916, 9.976], [0.006, 2.908, 9.984], [6.295, 0.72, 9.973], [2.508, 2.905, 9.999], [1.254, 5.073, 9.996], [3.768, 0.726, 9.996], [1.27, 0.737, 10.017], [-1.24, 5.084, 10.01], [1.257, 3.628, 10.501], [0.008, 5.815, 10.509], [2.521, 1.457, 10.522], [2.53, 5.806, 10.522], [3.78, 3.651, 10.517], [-0.018, 1.454, 10.524], [5.038, 1.457, 10.535], [-1.258, 3.618, 10.533], [-2.519, 5.807, 10.534], [3.972, 5.186, 12.745], [6.031, 2.006, 12.763], [0.401, 0.914, 14.379], [-1.504, 4.226, 14.37], [4.0, 3.002, 14.445], [2.098, 6.291, 14.462], [3.158, 0.351, 14.77], [1.271, 3.616, 14.783], [5.99, 1.994, 16.432], [4.1, 5.242, 16.436], [1.224, 1.406, 16.579], [-0.637, 4.704, 16.555], [3.271, 2.589, 16.752], [1.412, 5.888, 16.799], [-0.145, 0.622, 18.452], [-1.895, 3.974, 18.433], [1.161, 3.545, 18.434], [3.04, 0.29, 18.437], [3.227, 2.572, 20.14], [1.438, 5.9, 19.936], [1.204, 1.401, 20.336], [-0.622, 4.707, 20.36], [4.128, 5.213, 20.441], [5.968, 2.027, 20.442]]}, "structure_relaxed_in_r2scan": {"lattice_angstrom": [[7.553, 0.0, 0.0], [-3.777, 6.541, 0.0], [-1.519, 1.302, 37.752]], "species": ["Lu", "Lu", "Si", "Si", "Si", "Si", "Si", "Lu", "Lu", "N", "N", "N", "N", "N", "N", "N", "N", "N", "C", "C", "C", "C", "C", "C", "C", "C", "C", "C", "C", "C", "C", "C", "C", "C", "C", "C", "C", "C", "C", "C", "C", "C", "C", "C", "C", "C", "C", "C", "C", "C", "C", "C", "C", "C", "C", "C", "C", "C", "C", "C", "C", "C", "C", "C", "C", "C", "C", "C", "C", "C", "C", "C", "C", "C", "C", "C", "C", "C", "C", "C", "C", "C", "C", "C", "C", "C", "C", "C", "C", "C", "C", "C", "C", "C", "C", "C", "C", "C", "C", "C", "C", "C", "C", "C", "C", "C", "C", "C", "C", "C", "C", "C", "C", "C", "C", "C", "C", "C", "C", "C", "C", "C", "C", "C", "C", "C", "C", "C", "C", "C", "C", "C", "C", "C", "C", "C", "C", "C", "C", "C", "C", "C", "C", "C", "C", "C", "C", "C", "C", "C", "C", "C", "C", "C", "C", "C", "C", "C", "C", "C", "C", "C", "C", "C", "C", "C", "C", "C", "C", "C", "C", "C", "C", "C", "C", "C", "C", "C", "C", "C", "C", "C", "C", "C", "C", "C", "C", "C", "C", "C", "C", "C", "C", "C", "C", "C", "C", "C", "N", "N", "N", "N", "N", "N", "N", "N", "N", "Lu", "Lu", "Si", "Si", "Si", "Si", "Lu", "Lu", "Lu", "Lu", "Si", "Si", "Si", "Si", "Si", "Si", "Lu", "Lu", "Si", "Si", "Si", "Si", "Lu", "Lu"], "cartesian_positions_angstrom": [[1.094, 5.633, -15.477], [2.932, 2.43, -15.488], [3.867, 5.093, -15.407], [5.622, 1.739, -15.157], [0.113, 2.96, -15.04], [-1.654, 6.3, -15.002], [2.79, 4.48, -13.463], [-0.032, 0.566, -13.486], [-2.03, 3.989, -13.478], [0.018, 4.347, -10.518], [1.286, 2.181, -10.512], [0.006, 0.011, -10.542], [6.308, 2.169, -10.527], [-1.227, 6.542, -10.515], [-2.493, 4.358, -10.542], [3.805, 2.182, -10.505], [1.272, 6.55, -10.518], [2.531, 4.357, -10.494], [1.272, 5.098, -10.028], [3.77, 5.078, -10.025], [2.545, 2.916, -10.014], [3.793, 0.737, -10.012], [0.014, 2.902, -10.015], [6.286, 0.722, -10.012], [5.042, 2.909, -10.02], [1.279, 0.732, -10.017], [-1.233, 5.097, -10.01], [1.266, 5.083, -8.483], [2.534, 2.905, -8.478], [3.793, 0.726, -8.474], [3.795, 5.088, -8.48], [6.309, 0.728, -8.475], [0.018, 2.908, -8.479], [5.046, 2.905, -8.479], [1.271, 0.726, -8.478], [-1.239, 5.089, -8.477], [2.528, 5.812, -7.971], [3.786, 3.637, -7.97], [5.049, 1.452, -7.963], [0.012, 1.458, -7.963], [2.533, 1.456, -7.964], [-2.502, 5.811, -7.97], [1.276, 3.63, -7.962], [-1.244, 3.635, -7.966], [0.014, 5.817, -7.963], [2.521, 5.814, -6.422], [2.521, 1.455, -6.42], [3.779, 3.635, -6.429], [5.037, 1.454, -6.423], [1.258, 3.635, -6.422], [-1.261, 3.632, -6.418], [-0.003, 1.45, -6.422], [-2.519, 5.814, -6.427], [0.002, 5.812, -6.425], [3.782, 2.184, -5.913], [7.557, -0.001, -5.907], [5.031, 4.362, -5.909], [2.521, 4.358, -5.91], [5.034, 0.001, -5.913], [6.292, 2.177, -5.907], [2.519, -0.002, -5.915], [1.256, 2.179, -5.911], [0.001, 4.363, -5.909], [2.514, 4.356, -4.367], [3.776, 2.174, -4.372], [-2.525, 4.353, -4.368], [5.032, -0.004, -4.37], [-1.267, 2.173, -4.367], [3.771, 6.537, -4.369], [2.515, -0.003, -4.371], [1.254, 2.176, -4.368], [-0.002, 4.355, -4.369], [5.032, 2.903, -3.851], [3.772, 5.087, -3.856], [6.293, 0.72, -3.853], [-0.009, 2.902, -3.852], [-1.264, 5.079, -3.857], [1.252, 0.721, -3.854], [2.516, 2.901, -3.856], [1.256, 5.083, -3.853], [3.774, 0.723, -3.852], [5.036, 2.907, -2.313], [3.777, 5.088, -2.313], [6.294, 0.727, -2.313], [0.0, 2.907, -2.313], [-1.259, 5.088, -2.313], [1.259, 0.727, -2.313], [2.518, 2.907, -2.313], [1.259, 5.088, -2.313], [3.777, 0.727, -2.313], [-1.259, 3.634, -1.799], [-2.518, 5.814, -1.799], [0.0, 1.454, -1.799], [1.259, 3.634, -1.799], [0.0, 5.814, -1.799], [2.518, 1.454, -1.799], [3.777, 3.634, -1.799], [2.518, 5.814, -1.799], [5.036, 1.454, -1.799], [-1.259, 3.634, -0.257], [-2.518, 5.814, -0.257], [0.0, 1.454, -0.257], [1.259, 3.634, -0.257], [0.0, 5.814, -0.257], [2.518, 1.454, -0.257], [3.777, 3.634, -0.257], [2.518, 5.814, -0.257], [5.036, 1.454, -0.257], [0.0, 4.361, 0.257], [-1.259, 6.541, 0.257], [1.259, 2.18, 0.257], [2.518, 4.361, 0.257], [1.259, 6.541, 0.257], [3.777, 2.18, 0.257], [5.036, 4.361, 0.257], [0.0, 0.0, 0.257], [-1.259, 2.18, 0.257], [0.0, 4.361, 1.799], [-1.259, 6.541, 1.799], [1.259, 2.18, 1.799], [2.518, 4.361, 1.799], [1.259, 6.541, 1.799], [3.777, 2.18, 1.799], [5.036, 4.361, 1.799], [0.0, 0.0, 1.799], [-1.259, 2.18, 1.799], [1.259, 5.088, 2.313], [3.777, 0.727, 2.313], [2.518, 2.907, 2.313], [3.777, 5.088, 2.313], [6.294, 0.727, 2.313], [5.036, 2.907, 2.313], [-1.259, 5.088, 2.313], [1.259, 0.727, 2.313], [0.0, 2.907, 2.313], [1.251, 5.086, 3.85], [3.775, 0.73, 3.857], [2.515, 2.902, 3.857], [3.787, 5.092, 3.852], [6.294, 0.736, 3.854], [5.038, 2.905, 3.854], [-1.26, 5.092, 3.858], [1.253, 0.721, 3.859], [0.0, 2.902, 3.853], [3.776, 3.638, 4.363], [-1.255, 3.636, 4.372], [2.516, 5.812, 4.353], [-2.516, 5.814, 4.384], [5.033, 1.454, 4.374], [0.001, 5.817, 4.378], [-0.004, 1.451, 4.375], [1.258, 3.639, 4.369], [2.515, 1.449, 4.373], [3.775, 3.64, 5.907], [2.521, 5.809, 5.902], [-1.264, 3.649, 5.917], [-2.516, 5.818, 5.925], [5.031, 1.466, 5.915], [-0.007, 1.449, 5.908], [-0.003, 5.824, 5.927], [2.513, 1.456, 5.917], [1.256, 3.629, 5.906], [3.775, 2.192, 6.438], [-0.004, -0.004, 6.424], [-2.523, 4.366, 6.431], [-1.262, 2.19, 6.421], [1.242, 2.177, 6.408], [2.515, 4.357, 6.427], [-1.261, 6.548, 6.449], [1.269, 6.551, 6.417], [0.007, 4.365, 6.426], [3.766, 2.184, 7.991], [-2.51, 4.374, 7.969], [6.283, 2.182, 7.969], [-3.771, 6.541, 7.969], [2.512, 4.349, 7.981], [1.242, 2.174, 7.924], [5.042, 0.007, 7.966], [2.514, 0.011, 7.996], [0.007, 4.369, 7.969], [3.785, 5.078, 8.487], [-0.003, 2.91, 8.468], [2.474, 2.882, 8.475], [5.028, 2.931, 8.496], [6.298, 0.724, 8.489], [1.272, 5.101, 8.491], [3.79, 0.733, 8.5], [1.247, 0.741, 8.486], [-1.247, 5.094, 8.485], [3.901, 5.046, 10.029], [5.06, 3.022, 10.053], [0.041, 2.944, 10.004], [6.321, 0.741, 10.024], [2.298, 2.768, 9.932], [1.295, 5.067, 10.044], [3.756, 0.746, 10.05], [1.288, 0.766, 10.017], [-1.222, 5.083, 10.037], [1.26, 3.583, 10.513], [0.013, 5.828, 10.535], [2.469, 1.46, 10.499], [2.544, 5.805, 10.566], [4.081, 3.822, 10.706], [0.01, 1.483, 10.528], [5.066, 1.488, 10.565], [-1.181, 3.615, 10.506], [-2.469, 5.833, 10.55], [4.105, 5.198, 12.847], [6.069, 2.038, 12.883], [0.516, 0.99, 14.422], [-1.354, 4.306, 14.412], [4.136, 3.049, 14.592], [2.217, 6.31, 14.506], [3.295, 0.41, 14.927], [1.406, 3.667, 14.926], [6.145, 2.044, 16.469], [4.24, 5.316, 16.465], [1.375, 1.456, 16.65], [-0.524, 4.728, 16.655], [3.396, 2.66, 16.899], [1.486, 5.924, 16.844], [0.15, 0.79, 18.563], [-1.743, 4.067, 18.558], [1.248, 3.59, 18.568], [3.141, 0.319, 18.565], [3.381, 2.648, 20.248], [1.501, 5.933, 20.195], [1.374, 1.457, 20.499], [-0.513, 4.73, 20.51], [4.268, 5.296, 20.631], [6.139, 2.08, 20.619]]}}], "notes_on_the_results": {"notes": ["the relaxation of cell 2 stopped before it had settled, so those values aren't a fully relaxed interface's", "the search could add or remove atoms at the chemical potentials given, as if from a reservoir, and the interface energy includes what that gained; had the two crystals been their only source, with pure elements left over, the same cells would give 3.70 J/m², or less if those elements reacted in turn"]}, "run_times": ["structure search with the learned potential PET-MAD, 2 runs (181 to 231 atoms): 1,192 to 1,445 s each on 16 vCPUs (AMD EPYC).", "r²SCAN relaxation in our DFT code, 2 runs (181 to 231 atoms): 615 to 1,904 s each on 16 vCPUs (AMD EPYC, Intel Xeon).", "r²SCAN single point in our DFT code, 2 runs (181 to 231 atoms): 416 to 468 s each on 16 vCPUs (AMD EPYC)."]}